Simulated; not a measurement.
{"reaction": "ZrCpF3 → ZrCpF2 + F", "what": "Loss of F from (cyclopentadienyl)trifluorozirconium as a radical, in the gas", "ligands": {"Cp": "cyclopentadienyl"}, "about": "Each species is calculated as one uncharged molecule in vacuum, in its lowest form found, whatever its form in a real solid, liquid or vapour. Molecules are chosen to fill series, and some have never been made.", "series": ["Loss of F from MCpF3 as a radical, in the gas", "Loss of X from ZrCpX3 as a radical, in the gas", "Loss of F from ZrF3Z as a radical, in the gas", "Loss of F from ZrFₙCp₄₋ₙ as a radical, in the gas"], "method": {"program": "The DFT code, in Gaussian basis sets, with all electrons and scalar relativity (X2C).", "structures": "Shapes, conformers and spins were searched with the learned potential OrbMol-v2. The lowest few of each spin were then relaxed in PBE0-D3(BJ), which also gave the harmonic vibrations. That used x2c-TZVPPall on C and H, and the energies' basis on other atoms.", "energies": "Single points on those structures, each with a search for lower electronic states, in x2c-TZVPPall (quadruple zeta from K on) with added diffuse functions, and with no counterpoise correction. Open shells are unrestricted, and so is a singlet where that lowers it. Each species has the spin that is lowest in ωB97M-V, which is the main method. ωB97M(2) is a double hybrid. Its second-order term can fail badly for a partly filled d shell, above all in the first row.", "CCSD(T)": "On restricted Hartree–Fock orbitals, in x2c-TZVPPall, plus MP2's change on going to x2c-QZVPPall with added diffuse functions. Hf to Hg instead have cc-pwCVTZ-PP and cc-pwCVQZ-PP, with core potentials. The valence is correlated, with any shells just under it, and the rest is frozen. It isn't extrapolated to a complete basis.", "thermal_terms": "An ideal gas at 1 bar, of rigid rotors with PBE0-D3(BJ)'s unscaled harmonic vibrations. The entropy of modes under about 100 cm⁻¹ is damped by Grimme's formula. Only one conformer counts, so entropies and free energies of floppy molecules are rough. All the methods share these terms, and the spin–orbit shift.", "charges_and_bond_orders": "Intrinsic charges and spin populations come from the DFT code's own form of intrinsic atomic orbitals, and bond orders are Wiberg–Mayer indices in similar orbitals.", "spin_orbit_coupling": "Its shift is that of self-consistent two-component PBE0, in a triple-zeta basis with spin–orbit core potentials on heavy atoms. A light degenerate radical has its first-order lowering instead, and a free F, Cl or Br atom has its hydride's shift plus that lowering (an atom's from the DFT code's built-in PBE atom)."}, "check_against_measurements": "This reaction counts as unchecked, as the check had too few cases like it. On 30 measured transition metals' bond enthalpies (nearly all to F, Cl or methyl, and none of them to Zr or Hf), ωB97M-V is off by a mean of 18 kJ/mol (4.8%), and passes the marks that were set beforehand.", "check_of_the_search": "Of 139 random reactions that were searched again, with 2.5 times the effort and other random starts, 0 of 263 species and 2 of 32 saddles came out over 4 kJ/mol lower. The largest fall in a barrier was 41 kJ/mol (13%). The reaction enthalpies moved by a mean of 0.1 kJ/mol (0.04%). That leaves out 1 whose repeat hadn't ended.", "products_less_reactants": {"enthalpy_at_298_K_kJ_per_mol": {"ωB97M-V": 625.2, "PBE0-D3(BJ)": 610.4, "r²SCAN-D4": 626.0, "ωB97M(2)": 623.2, "CCSD(T)": 622.7}, "agreement": "The 5 values agree on its sign. They span 16 kJ/mol, or 3% of ωB97M-V's.", "its_parts_kJ_per_mol": {"ωB97M-V electronic energy": 630.9, "spin–orbit shift": -1.7, "PBE0-D3(BJ) zero-point energy": -7.5, "heating to 298 K": 3.4}, "PBE0-D3(BJ)_entropy_at_298_K_J_per_mol_K": 138, "ωB97M-V_Gibbs_energy_at_1_bar_kJ_per_mol": {"298 K": 584, "500 K": 557, "700 K": 530}, "D3(BJ)_dispersion's_part_of_PBE0's_value_kJ_per_mol": 3.5}, "the_broken_bond_in_PBE0-D3(BJ)": {"ligand": "F", "distances_Å": {"Zr–F": 1.911}, "bond_order": 0.82, "relaxed_force_constant_N_per_m": 371, "ligand's_intrinsic_charge_e": -0.5, "ligand's_Bader_charge_e": -0.71, "electronic_energy_to_part_the_unrelaxed_fragments_kJ_per_mol": 649, "their_relaxation_afterwards_kJ_per_mol": {"the rest": -33, "the ligand": 0}}, "ceilings_on_the_rate": {"method": "A rough ceiling, as no path was searched: the equilibrium constant, times the rate at which the two products would rejoin if every collision of hard spheres 5 Å across did so, and at most kT/h. A barrier to rejoining, a change of spin or the need to line up makes the real rate lower, perhaps by powers of ten. It's the forward rate alone, in the high-pressure limit, so a small molecule at a reactor's pressure can be far slower, and a surface far faster. The rates aren't checked against measurements, and an error of 10 kJ/mol changes one 8-fold at 300 °C. The methods share their entropies, whose error can be tenfold too, and isn't in the spread.", "200 °C": {"log10_of_the_rate_per_s": {"ωB97M-V": -51.9, "PBE0-D3(BJ)": -50.3, "r²SCAN-D4": -52.0, "ωB97M(2)": -51.7, "CCSD(T)": -51.6}, "spread_across_methods_in_powers_of_ten": 1.7, "in_ωB97M-V": {"set_by": "the products' parting", "ΔH_kJ_per_mol": 626, "log10_of_the_prefactor_of_exp(−ΔH/RT)_per_s": 17.2}}, "300 °C": {"log10_of_the_rate_per_s": {"ωB97M-V": -39.9, "PBE0-D3(BJ)": -38.6, "r²SCAN-D4": -40.0, "ωB97M(2)": -39.7, "CCSD(T)": -39.7}, "spread_across_methods_in_powers_of_ten": 1.4, "in_ωB97M-V": {"set_by": "the products' parting", "ΔH_kJ_per_mol": 626, "log10_of_the_prefactor_of_exp(−ΔH/RT)_per_s": 17.1}}, "400 °C": {"log10_of_the_rate_per_s": {"ωB97M-V": -31.5, "PBE0-D3(BJ)": -30.4, "r²SCAN-D4": -31.6, "ωB97M(2)": -31.3, "CCSD(T)": -31.3}, "spread_across_methods_in_powers_of_ten": 1.2, "in_ωB97M-V": {"set_by": "the products' parting", "ΔH_kJ_per_mol": 626, "log10_of_the_prefactor_of_exp(−ΔH/RT)_per_s": 17.0}}}, "species": [{"species": "ZrCpF3", "name": "(cyclopentadienyl)trifluorozirconium", "formula": "C5H5F3Zr", "spin": "singlet", "starts_relaxed": {"by the learned potential": 24, "by DFT, until clearly higher": 1}, "in_PBE0-D3(BJ)": {"bonds_to_the_centre": [{"ligand": "Cp", "count": 1, "binds": "by 5 of its 5 possible donor atoms", "distances_Å": {"Zr–C": [2.516, 2.519, 2.52, 2.52, 2.521]}, "sum_of_those_bonds'_orders": 1.15, "ligand's_intrinsic_charge_e": -0.31}, {"ligand": "F", "count": 3, "distances_Å": {"Zr–F": 1.91}, "bond_order": 0.82, "relaxed_force_constant_N_per_m": 371, "ligand's_intrinsic_charge_e": -0.5}], "angles_degrees": {"Cp–Zr–F": [112, 113], "F–Zr–F": [106]}, "centre's_charge_e": {"intrinsic": 1.81, "Bader": 2.6}, "dipole_moment_D": 3.15, "highest_filled_level_eV": -7.89, "orbital_gap_eV": 6.97, "zero_point_energy_kJ_per_mol": 237.6, "entropy_at_298_K_J_per_mol_K": 410, "strongest_harmonic_infrared_bands_[cm⁻¹,km/mol]": [[343, 35], [625, 96], [644, 344], [831, 172], [1044, 36]], "atoms_Å": "Zr 0.000 0.000 0.000; C -0.798 2.302 -0.645; C -1.401 1.402 -1.549; C -0.384 0.836 -2.347; C 0.849 1.379 -1.930; C 0.593 2.285 -0.877; H -1.308 2.871 0.117; H -2.455 1.170 -1.606; H -0.523 0.088 -3.113; H 1.822 1.127 -2.323; H 1.337 2.845 -0.330; F -1.028 0.285 1.585; F 1.810 -0.217 0.571; F -0.554 -1.690 -0.699"}}, {"species": "ZrCpF2", "name": "(cyclopentadienyl)difluorozirconium", "formula": "C5H5F2Zr", "spin": "doublet", "⟨S²⟩_in_ωB97M-V": 0.751, "starts_relaxed": {"by the learned potential": 24, "by DFT, until clearly higher": 1}, "in_PBE0-D3(BJ)": {"bonds_to_the_centre": [{"ligand": "Cp", "count": 1, "binds": "by 5 of its 5 possible donor atoms", "distances_Å": {"Zr–C": [2.466, 2.5, 2.504, 2.515, 2.518]}, "sum_of_those_bonds'_orders": 1.24, "ligand's_intrinsic_charge_e": -0.35}, {"ligand": "F", "count": 2, "distances_Å": {"Zr–F": 1.922}, "bond_order": 0.82, "relaxed_force_constant_N_per_m": 351, "ligand's_intrinsic_charge_e": -0.51}], "angles_degrees": {"Cp–Zr–F": [121], "F–Zr–F": [118]}, "centre's_charge_e": {"intrinsic": 1.38, "Bader": 2.03}, "centre's_intrinsic_spin_population": 0.99, "dipole_moment_D": 2.54, "highest_filled_level_eV": -5.05, "orbital_gap_eV": 3.43, "zero_point_energy_kJ_per_mol": 230.2, "entropy_at_298_K_J_per_mol_K": 390, "strongest_harmonic_infrared_bands_[cm⁻¹,km/mol]": [[610, 98], [631, 174], [811, 84], [827, 41], [1037, 35]], "atoms_Å": "Zr 0.000 0.000 0.000; C -2.265 0.782 0.763; C -2.456 -0.512 0.218; C -2.175 -0.451 -1.157; C -1.777 0.874 -1.470; C -1.868 1.638 -0.279; H -2.405 1.058 1.797; H -2.762 -1.390 0.768; H -2.201 -1.282 -1.846; H -1.528 1.249 -2.450; H -1.621 2.684 -0.179; F 0.729 -1.723 -0.441; F 1.186 1.303 0.768"}}, {"species": "F", "name": "fluorine atom", "formula": "F", "smiles": "[F]", "spin": "doublet", "⟨S²⟩_in_ωB97M-V": 0.752}], "run_times": ["search over shapes, conformers and spins, with the learned potential OrbMol-v2, 2 runs (13 to 14 atoms): 59 s each on 4 vCPUs (AMD EPYC).", "PBE0-D3(BJ) relaxations and vibrations, in the DFT code, 2 runs (13 to 14 atoms): 187 to 261 s each on 8 vCPUs (AMD EPYC).", "single points in four functionals, with PBE0's charges and bond orders, in the DFT code, 2 runs (13 to 14 atoms): 141 to 251 s each on 8 vCPUs (AMD EPYC).", "PBE0-D3(BJ) relaxations and vibrations, in the DFT code (1 atoms): 4 s on 4 vCPUs (AMD EPYC).", "single points in four functionals, with PBE0's charges and bond orders, in the DFT code (1 atoms): 3 s on 4 vCPUs (AMD EPYC).", "PBE0 single points without and with spin–orbit coupling, in the DFT code, 3 runs (2 to 14 atoms): 3 to 107 s each on 4 vCPUs (AMD EPYC).", "CCSD(T) in a triple-zeta basis, and MP2 in a quadruple-zeta one, in the DFT code (14 atoms): 321 s on 16 vCPUs (AMD EPYC).", "CCSD(T) in a triple-zeta basis, and MP2 in a quadruple-zeta one, in the DFT code, in which at least one calculation stopped for want of memory (13 atoms): 177 s on 16 vCPUs (AMD EPYC).", "CCSD(T) in a triple-zeta basis, and MP2 in a quadruple-zeta one, in the DFT code (13 atoms): 661 s on 32 vCPUs (AMD EPYC).", "CCSD(T) in a triple-zeta basis, and MP2 in a quadruple-zeta one, in the DFT code (1 atoms): 4 s on 4 vCPUs (AMD EPYC).", "PBE0-D3(BJ) single points of the two unrelaxed fragments, in the DFT code (13 atoms): 19 s on 4 vCPUs (AMD EPYC)."]}